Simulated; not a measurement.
{"formula": "ZrNiZnAl", "space_group": "F-43m", "property": "orbital make-up of the electronic states", "method": {"name": "r²SCAN, with Löwdin's projections of the states", "program": "our DFT code", "known_error": "In our tests on 61 crystals, our DFT code and VASP agreed within 0.05 eV on a centre and 1 point on a share nine times in ten, but another choice of orbitals often changes a share by 10 to 60% of itself, and typically moves a centre by 0.1 eV, or by 0.3 for an early metal's d and 0.7 for a metal's p."}, "notes": ["Our DFT code projects the states on free atoms' orbitals, made orthogonal by Löwdin's method, and our own script averages over energy, so counts and shares are approximate.", "A shell's centre is the mean energy of the middle 80% of its filled states, over all its element's atoms, and its marks are the means around their 10% and 90% points. Its count includes its share of the bonds, so a formally empty shell has one too.", "In our tests against measurement (in arXiv:1505.05245 and arXiv:2007.11150), r²SCAN put the d states of Zn and Cd 1.6 to 3.2 eV too high.", "Energies are from the Fermi level, and states are counted down to −12 eV, or −17 for Zr 4d, Zn 3d and Al 3p. A shell may have gaps between its marks, so its centre is a mean and needn't be a level. Weight in a distant band can pull a mark far out, and the centre too.", "Densities of states are of both spins, and are converged to about 5%, except beside narrow peaks and in dips. Those at the Fermi level are averaged over about 0.1 eV, so beside a steep edge they take in its tail.", "The rest of the states lies in shells that aren't named, such as most elements' outer s, or in no orbital, as between the atoms. Most metals' empty p shells aren't projected on, so their neighbours' counts and shares take in part of that weight."], "structure": {"cell": {"a": 6.216}, "sites": [["Zr", "4a", 0, 0, 0], ["Ni", "4c", 0.25, 0.25, 0.25], ["Zn", "4d", 0.75, 0.75, 0.75], ["Al", "4b", 0.5, 0.5, 0.5]], "relaxed_in": "r²SCAN", "starting_structure": "a calculated one from the Alexandria database"}, "values": {"filled_shells": {"Zr 4d": {"electrons_per_atom": 3.5, "centre_eV": -2.95, "lower_mark_eV": -6.4, "upper_mark_eV": -0.9}, "Ni 3d": {"electrons_per_atom": 8.9, "centre_eV": -2.31, "lower_mark_eV": -3.4, "upper_mark_eV": -1.3}, "Zn 3d": {"electrons_per_atom": 9.9, "centre_eV": -8.28, "lower_mark_eV": -8.5, "upper_mark_eV": -8.1}, "Al 3p": {"electrons_per_atom": 2.8, "centre_eV": -3.68, "lower_mark_eV": -7.1, "upper_mark_eV": -1.2}}, "states_at_the_fermi_level_per_eV_per_atom": 0.37, "mean_states_per_eV_per_atom_in_ranges_from_the_fermi_level": {"−1.5 to 0 eV": 0.43, "−0.3 to 0 eV": 0.31, "0 to 0.3 eV": 0.46, "0 to 1.5 eV": 0.56}, "shares_at_the_fermi_level_percent": {"Zr 4d": 38, "Ni 3d": 31, "Al 3p": 14, "Zn 3d": 1, "the rest": 17}, "states_at_the_fermi_level_per_eV_per_atom_of_its_element": {"Zr 4d": 0.55, "Ni 3d": 0.45, "Zn 3d": 0.008, "Al 3p": 0.21}}, "ground_state": {"method": "r²SCAN", "program": "our DFT code", "energy_above_hull_meV_per_atom": 95, "magnetic_order": "none"}, "notes_on_the_results": {"notes": ["Within 1.5 eV of the Fermi level the density of states, per eV and atom and averaged over about 0.1 eV, is highest (1.38) at the upper end of that range. Within 1.5 eV of the Fermi level it is lowest (0.18) at −0.80 eV."]}, "run_times": {"this_property": ["Our DFT code, r²SCAN single point with density of states (4 atoms, 10×10×10 k-mesh, 18×18×18 k-mesh for the density of states): 26 s on 4 vCPUs (Intel Xeon)."]}}